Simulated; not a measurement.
{"formula": "InO", "space_group": "I4/mmm", "property": "point defect", "of": {"defect": "Cl on O's site"}, "method": {"name": "r²SCAN supercell at one k-point, searched from several starting structures in PBEsol, relaxed in VASP, given its energies by single points in our DFT code, corrected for its size, and set against HSE06's band edges", "program": "VASP 6.6.1 for the supercells' structures, with our DFT code for their energies, our DFT code for the band edges and the permittivity, and pydefect 0.10.1 for the correction", "known_error": "Twenty donors' levels were 0.15 eV from measured ones on average, but the seven deeper than 0.1 eV were 0.4 off and the worst 1.4; formation energies were 0.5 eV off for Schottky and Frenkel pairs, nearly all in halides, and a like calculation of neutral oxygen vacancies was 0.8 eV off. All those tests but the oxygen vacancies' had VASP's energies for the supercells, and not our DFT code's. The cells weren't relaxed again in our DFT code, which would usually change the energies only slightly."}, "notes": ["Charges from +1 to −1 were calculated, in a supercell of 48 atoms whose images lie 9.6 Å apart. There, at one mean-value k-point, away from Γ, VASP relaxed nine defect structures with PBEsol, and then, with r²SCAN, the best at each charge that the defect held. A relaxation stops, often at its first step in the second functional, once it is predicted to gain under 4 meV more in the first or 8 meV in the second, and that gain is counted. One that runs out of steps may have up to 50 meV left. The size correction (after Kumagai and Oba) uses a static permittivity of 9.4 to 11.8 by axis.", "Cl₂ and O₂ are taken as no richer than at 1000 K and 1 bar, and all else is at 0 K.", "The remaining notes are on the crystal's structure and ground state.", "The gap of an oxide of Zn, Cd, In or tetravalent Sn in r²SCAN is often half the real one."], "caution": "Some of these results are doubtful; see the notes after them.", "values": {"host_band_gap_eV": 1.64, "stable_charges": [1, 0], "transition_levels": [{"charges": "+1/0", "above_valence_band_eV": 1.61, "below_conduction_band_eV": 0.02, "kind": "shallow donor"}], "formation_energy_with_fermi_level_at_valence_band_top_eV": {"+1": 0.23, "0": 1.85, "-1": 3.64}, "formation_energy_with_fermi_level_in_mid_gap_eV": 1.05, "growth_for_these_energies": {"favours_the_defect": "most", "chemical_potentials_from_elements_at_0_K_eV": {"Cl": -1.93, "O": -3.06}, "in_equilibrium_with": ["solid InCl from the Materials Project"]}}, "structure": {"cell": {"a": 3.914, "c": 9.507}, "sites": [["In", "4e", 0, 0, 0.1458], ["O", "4d", 0, 0.5, 0.25]], "relaxed_in": "r²SCAN", "starting_structure": "a calculated one from the Alexandria database"}, "ground_state": {"method": "r²SCAN", "program": "our DFT code", "energy_above_hull_meV_per_atom": 0, "magnetic_order": "none"}, "notes_on_the_results": {"notes": ["Aligned by the mean electrostatic potential, HSE06's valence-band top lies 0.35 eV below r²SCAN's, and its conduction-band bottom 0.20 eV above r²SCAN's, whose gap is 1.08 eV with the supercell's settings. Unless it is said below, a deep level stays put while those edges move, so its depth changes by that edge's shift.", "The formation energies and levels are from single points in our DFT code with r²SCAN, at the same k-point, on the structures that VASP relaxed: the perfect cell's and the defect's at charges of +1, 0 and −1. The elements' energies are our DFT code's too, as the chemical potentials are. The structures, the spins, the orbitals that decide which states count and the band masses are VASP's. So are r²SCAN's own gap and band edges above.", "The level (+1/0) is shallow: no deeper state of its electron was found by a search that began in PBEsol, and a hydrogen-like model with a calculated band mass of 0.17 free-electron masses binds it by roughly 0.022 eV. No negative state was found to be stable in the gap (though the crossing (+1/−1) lies only 0.07 eV inside the conduction band).", "At a charge of +1, it has 9 In at 2.91 to 3.41 Å and 7 O at 2.96 to 3.49 Å, where O had 4 In at 2.19 Å and 2 O at 2.77 Å (of which 1 In is now 4.93 Å away), and lies 2.7 Å off the site.", "At a charge of −1 it or the atoms near it can rearrange, but the best such structure that was found misses being stable by 0.16 eV where it comes nearest: it has 7 O at 3.04 to 3.29 Å and 10 In at 3.08 to 3.40 Å, where O had 4 In at 2.19 Å and 2 O at 2.77 Å (of which 1 In is now 4.65 Å away), and lies 2.9 Å off the site.", "At a charge of +1 it has moved so far that it is really an interstitial beside a vacancy. Only the nearest neighbours are listed, so longer bonds may be left out."]}, "run_times": {"this_property": ["Our DFT code, r²SCAN single point, 5 runs: from 2 s (4 atoms, 128 k-points) to 85 s (48 atoms, 1 k-point, spin-polarised) on 4 vCPUs, summing to 3.2 min.", "Our DFT code, HSE06 single point with band energies (4 atoms, 243 k-points, bands at 1 k-point): 8 s on 16 vCPUs (AMD EPYC 9R45).", "Our DFT code, r²SCAN single point with band energies (4 atoms, 243 k-points, bands at 4 k-points): 3 s on 4 vCPUs (Intel Xeon 6975P-C).", "Our DFT code, r²SCAN DFPT Γ-point phonons, permittivity and Born charges with their ground state (4 atoms, 288 k-points, further k-points of its own for the field's response): 31 s on 4 vCPUs (Intel Xeon 6975P-C).", "pydefect, finite-size charge corrections, 8 runs: 2 to 4 s each on 4 vCPUs (AMD EPYC), summing to 26 s.", "Its runs, timed or not, include those on the perfect crystal, and any on an element, but not those behind its hull of competing phases."]}}